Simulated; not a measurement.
{"formula": "Ga0.889Al0.111Sb", "space_group": "F-43m", "property": "random alloy", "of": {"alloy": "Ga1-xAlxSb", "x": 0.111}, "method": {"name": "r²SCAN+rVV10 on a special quasirandom cell of 90 atoms, at 0 K and without the entropy of mixing; the gap is HSE06's without spin–orbit coupling, self-consistent on one k-point, plus what a dense mesh adds in the end members, and with degenerate band edges averaged", "program": "The DFT code, and icet 4.0 for the arrangement", "known_error": "In our tests on 14 alloys of tetrahedral semiconductors, the gap (with spin–orbit coupling, where that was calculated) was on average 0.2 eV narrower than the measured one (mostly at low temperature); outside the nitrides the bowing was on average 0.1 eV off, and usually too small; and six alloys' interaction parameters lay on average 0.03 eV from those fitted to phase diagrams, usually above."}, "notes": ["A point with no name holds a band edge of an end member, and in the alloy may lie on a valley's slope.", "The gap with spin–orbit coupling is HSE06's, less the 0.21 eV that the coupling takes from the end members' gaps in r²SCAN+rVV10, in proportion.", "The distances are means over each shared site's 4 nearest atoms.", "The formation energy is relative to α-Ga, fcc Al and rhombohedral Sb.", "Our list of phases has no other structure of this formula, so none was compared.", "Coordinates of k are in the reciprocal axes of the conventional cell."], "values": {"band_gap_eV": 1.01, "band_gap_with_spin_orbit_eV": 0.8, "gap_type": "direct", "valence_top_at": "Γ", "conduction_bottom_at": "Γ", "gaps_to_the_conduction_edge_at_other_points_eV": {"L": 1.12, "near k = (0.39, 0.39, 0.39)": 1.18, "near k = (0.89, 0, 0)": 1.42}, "bowing_at_this_x_eV": 0.27, "end_members_gaps_in_this_structure_eV": {"GaSb": 0.87, "AlSb": 1.76}, "mixing_energy_meV_per_atom": 1.4, "interaction_parameter_eV_per_shared_site": 0.029, "formation_energy_eV_per_atom": -0.208, "density_g_per_cm3": 5.43, "volume_Å3_per_atom": 28.53, "volume_above_vegards_law_percent": 0.0, "mean_nearest_neighbour_distances_Å": {"Ga–Sb": 2.64, "Al–Sb": 2.66}}, "structure": {"cell": {"a": 6.111}, "sites": [[{"Ga": 0.889, "Al": 0.111}, "4a", 0, 0, 0], ["Sb", "4c", 0.25, 0.25, 0.25]], "relaxed_in": "r²SCAN+rVV10", "starting_structure": "one between the relaxed GaSb and AlSb, both begun in the structure of GaSb, which is a calculated one from the Materials Project"}, "ground_state": {"method": "r²SCAN+rVV10", "program": "dft", "energy_above_hull_meV_per_atom": 1}, "notes_on_the_results": {"notes": ["The bowing is of the gap at Γ, which is 0.87 eV in GaSb and 2.32 in AlSb.", "The structure is the supercell's average, in GaSb's symmetry, and the atoms lie up to 0.02 Å from its sites. A learned potential took the relaxation's first steps, and DFT finished it."]}, "run_times": {"this_property": ["r²SCAN+rVV10 single point, 7 runs (2 atoms): from 2 s (6×6×6 k-mesh) to 8 s (9×9×9 k-mesh) on 4 vCPUs, summing to 36 s.", "r²SCAN+rVV10 relaxation, 2 runs (2 atoms, 4 steps): 5 s (6×6×6 k-mesh) and 8 s (7×7×7 k-mesh) on 4 vCPUs.", "r²SCAN+rVV10 relaxation (90 atoms, 2×2×2 k-mesh, 4 steps): 13 min on 16 vCPUs (AMD EPYC).", "r²SCAN+rVV10 single point with band energies, 6 runs (2 atoms): from 2 s (6×6×6 k-mesh, bands at 46 k-points) to 14 s (7×7×7 k-mesh, bands at 83 k-points) on 4 vCPUs, summing to 31 s.", "r²SCAN+rVV10 single point with band energies (90 atoms, 1 k-point, bands at 16 k-points): 13 min on 16 vCPUs (AMD EPYC).", "r²SCAN+rVV10+SOC single point with band energies, 4 runs (2 atoms): from 7 s (6×6×6 k-mesh, bands at 8 k-points) to 12 s (6×6×6 k-mesh, with a search for the band edges) on 4 vCPUs, summing to 36 s.", "The learned potential PET-MAD, first guess at the structure, which DFT may not use (2 atoms): 13 s on 4 vCPUs (AMD EPYC).", "The learned potential PET-MAD, relaxations of the shaken end members, with the choice of their supercell (90 atoms): 48 s on 4 vCPUs (AMD EPYC).", "HSE06 single point with band energies, 4 runs (2 atoms, bands at 5 k-points): from 13 s (45 k-points) to 19 s (6×6×6 k-mesh) on 16 vCPUs (AMD EPYC), summing to 63 s.", "icet and the learned potential PET-MAD, search for a special quasirandom structure, and its relaxation to start DFT from (90 atoms): 35 s on 4 vCPUs (AMD EPYC).", "HSE06 single point with unfolded bands (90 atoms, 1 k-point, bands at 5 k-points): 68 min on 32 vCPUs (Intel Xeon).", "Together these used 44 vCPU-hours.", "Of these, the runs added for a random alloy's supercell used 44 vCPU-hours.", "Its runs, timed or not, include those on its pure end members."]}}